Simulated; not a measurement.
{"formula": "LiMg2ScSe4", "space_group": "P2/m", "property": "Bader charges", "method": {"name": "r²SCAN, with Bader's analysis of the density", "program": "our DFT code", "known_error": "In our tests on over 100 crystals, our DFT code's and VASP's mean charges of an element differed by 0.01 e in the median, and by about 0.3 e at most, in perchlorates, where our DFT code's match a calculation with all the electrons."}, "notes": ["A Bader charge is not an oxidation state: in a salt it's usually smaller, and in an alloy it also counts how the atoms share the space.", "Our own script averages the atoms' charges, and gives any maximum of the density on a bond between two like atoms of a non-metal or metalloid to those atoms.", "The remaining notes are on the crystal's structure and ground state.", "The gap in r²SCAN is typically 20 to 30% too narrow, by our tests."], "structure": {"cell": {"a": 6.647, "b": 3.882, "c": 6.667, "beta": 108.44}, "sites": [["Li", "1a", 0, 0, 0], ["Mg", "1e", 0.5, 0.5, 0], ["Mg", "1g", 0.5, 0, 0.5], ["Sc", "1f", 0, 0.5, 0.5], ["Se", "2m", 0.2455, 0, 0.7486], ["Se", "2n", 0.255, 0.5, 0.2565]], "relaxed_in": "r²SCAN", "starting_structure": "a calculated one from the Alexandria database"}, "values": {"mean_charges_e": {"Li": 0.9, "Mg": 1.69, "Sc": 1.83, "Se": -1.53}, "mean_basin_volumes_Å3": {"Li": 3.8, "Mg": 6.0, "Sc": 10.8, "Se": 34.1}}, "ground_state": {"method": "r²SCAN", "program": "our DFT code", "energy_above_hull_meV_per_atom": 42, "magnetic_order": "none"}, "run_times": {"this_property": ["Our DFT code, r²SCAN single point with Bader charges (8 atoms, 240 k-points): 24 s on 4 vCPUs (Intel Xeon)."]}}